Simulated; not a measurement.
{"formula": "Ca3Ni2As4", "space_group": "C2/m", "property": "relaxed structure and formation energy", "method": {"name": "r²SCAN", "program": "dft", "known_error": "On compounds other than oxides and halides in our tests, it missed measured formation enthalpies by 0.06 eV per atom and volumes by 1.6% on average. Its competing phases and elements may have used any of our builds. Put on one zero, their energies agreed within 0.13 meV per atom in nine of ten, but about one magnetic run in fifty ended in another state."}, "notes": ["A learned potential took the relaxation's first steps, and DFT finished it. No distortion of lower symmetry was looked for, except any that an order of spins or orbitals brings, so the crystal may be unstable against one.", "The hull is built from a list of measured and predicted phases of these elements, in the same method. Most of those were relaxed by a learned potential and then loosely by DFT, which in a few left the potential's cell as it was.", "In our tests the cohesive energies of 22 transition metals missed by 0.4 eV per atom on average, and a compound carries its elements' errors in proportion.", "The states at the Fermi level are averaged over about 0.1 eV.", "A label such as Ca1 counts that element's sites, in the structure's order.", "The formation energy is relative to fcc Ca, ferromagnetic fcc Ni and black As (not its usual form).", "Our list of phases has no other structure of this formula, so none was compared."], "values": {"formation_energy_eV_per_atom": -0.897, "energy_above_hull_meV_per_atom": 78, "cohesive_energy_eV_per_atom": 3.9, "band_gap_eV": 0.0, "states_at_fermi_level_per_eV_per_atom": 0.4, "unenhanced_sommerfeld_coefficient_mJ_per_K2_per_mol_of_atoms": 0.93, "density_g_per_cm3": 4.91, "volume_Å3_per_atom": 20.2, "magnetic_order": "none", "dimensions_of_bonding": 3, "is_polar": false, "nearest_neighbours_Å": {"Ni–As": 2.23, "Ca–Ni": 3.0, "Ca–As": 3.03}, "neighbours": {"Ca1": "8 As (2 at 3.03, 4 at 3.14 and 2 at 3.21 Å) and 4 Ni at 3.20 Å", "Ca2": "4 Ni (1 at 3.00, 1 at 3.02 and 2 at 3.27 Å) and 8 As at 3.07 to 3.27 Å", "Ni": "3 As (1 at 2.23 and 2 at 2.29 Å) and 6 Ca at 3.00 to 3.27 Å [NiAs₃ trigonal plane]", "As1": "2 Ni at 2.29 Å (131° apart), 1 As at 2.61 Å and 6 Ca at 3.03 to 3.19 Å", "As2": "1 Ni at 2.23 Å, 2 As at 2.53 Å and 6 Ca at 3.14 to 3.27 Å"}, "lowest_mixture_of_other_formulas": [{"formula": "CaNi2As2", "space_group": "I4/mmm", "share_of_atoms": 0.556, "formation_energy_eV_per_atom": -0.726, "structure_is_from": "the Materials Project"}, {"formula": "CaAs", "space_group": "P-62m", "share_of_atoms": 0.444, "formation_energy_eV_per_atom": -1.288, "structure_is_from": "the Materials Project"}], "energy_above_that_mixture_meV_per_atom": 78}, "structure": {"cell": {"a": 10.886, "b": 4.179, "c": 8.08, "beta": 98.5}, "sites": [["Ca", "2a", 0, 0, 0], ["Ca", "4i", 0.3415, 0, 0.3379], ["Ni", "4i", 0.3916, 0, 0.7158], ["As", "4i", 0.0653, 0, 0.3772], ["As", "4i", 0.283, 0, 0.9295]], "relaxed_in": "r²SCAN", "before_relaxation": {"source": "a calculated one from the Alexandria database", "space_group": "C2/m", "cell": {"a": 10.924, "b": 4.249, "c": 8.113, "beta": 98.62}, "sites": [["Ca", "2a", 0, 0, 0], ["Ca", "4i", 0.3411, 0, 0.337], ["Ni", "4i", 0.3918, 0, 0.7151], ["As", "4i", 0.0652, 0, 0.377], ["As", "4i", 0.2823, 0, 0.9324]]}}, "notes_on_the_results": {"notes": ["Through its 8 As, Ca1 shares faces with 6 Ca, edges with 6 Ca and 4 Ni, and corners with 8 Ca and 2 Ni. Through its 8 As, Ca2 shares faces with 6 Ca, edges with 6 Ca and 4 Ni, and corners with 8 Ca and 5 Ni. Through its 3 As, Ni shares edges with 6 Ca, and corners with 6 Ca and 2 Ni (Ni–As–Ni 131°).", "No lower state came from starting with parallel or opposed spins."]}, "run_times": {"relaxation_and_ground_state": ["The learned potential PET-OMat, first guess at the structure, which DFT may not use (9 atoms): 7 s on 4 vCPUs (AMD EPYC).", "r²SCAN single point, 4 runs (9 atoms): from 21 s to 27 s (both of those: 240 k-points, light settings) on 4 vCPUs (Intel Xeon), summing to 96 s.", "r²SCAN single point, 9 runs: from 8 s (9 atoms, 200 k-points, spin-polarised, light settings) to 45 s (18 atoms, 120 k-points, spin-polarised, light settings) on 16 vCPUs (Intel Xeon), summing to 3.2 min.", "r²SCAN relaxation (9 atoms, 225 k-points, 6 steps): 18 s on 16 vCPUs (Intel Xeon).", "r²SCAN single point with band energies (9 atoms, 240 k-points, bands at 353 k-points): 30 s on 16 vCPUs (Intel Xeon).", "Together these used 71 vCPU-minutes."]}}